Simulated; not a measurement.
{"formula": "Pb3Se2I2", "space_group": "C2/m", "property": "spin–orbit splittings at the band edges", "method": {"name": "r²SCAN with spin–orbit coupling", "program": "dft", "known_error": "In our tests on 11 semiconductors with no atom heavier than tellurium, r²SCAN's split-off energies were typically 5% under the measured ones (in Carrier and Wei, arXiv:cond-mat/0403409), while its gaps are usually too narrow, and its spin splittings have had only one test against measurement (Sakano et al., arXiv:1205.3005)."}, "notes": ["The bands, and so the gap, were made self-consistent with spin–orbit coupling, with no atom moved.", "The crystal has an inversion, which with time reversal keeps every level twofold, so no band's spins are split.", "Coordinates of k are in the reciprocal axes of the conventional cell.", "The remaining notes are on the crystal's structure and ground state.", "Without spin–orbit coupling, the gap in r²SCAN+rVV10 of a compound of Pb, Bi or Po can be far wider than the real one, as it is in PbTe and Bi₂Te₃.", "With spin–orbit coupling a gap in r²SCAN+rVV10 is usually too narrow, so it needn't be nearer the real one than the gap without."], "values": {"r²SCAN_gap_without_the_coupling_eV": 1.52, "r²SCAN_gap_with_the_coupling_eV": 0.89, "valence_top_at": "near k = (0.79, 0, 0.08)", "conduction_bottom_at": "zone-boundary point k = (1, 0, 0)", "valence_spin_splitting_meV": 0, "valence_spin_splitting_coefficient_α_eV_Å": 0, "conduction_spin_splitting_meV": 0, "conduction_spin_splitting_coefficient_α_eV_Å": 0}, "structure": {"cell": {"a": 14.441, "b": 4.365, "c": 8.04, "beta": 98.47}, "sites": [["Pb", "2a", 0, 0, 0], ["Pb", "4i", 0.245, 0, 0.7765], ["Se", "4i", 0.3691, 0, 0.0952], ["I", "4i", 0.1147, 0, 0.376]], "relaxed_in": "r²SCAN+rVV10", "starting_structure": "a calculated one from the Alexandria database"}, "ground_state": {"method": "r²SCAN+rVV10", "program": "dft", "energy_above_hull_meV_per_atom": 26, "magnetic_order": "none"}, "notes_on_the_results": {"notes": ["Without the coupling, neither edge is a threefold level that lies clear of the other bands, so no split-off energy is given."]}, "run_times": {"this_property": ["r²SCAN single point, 2 runs (7 atoms): 12 s (48 k-points) and 18 s (160 k-points) on 4 vCPUs (Intel Xeon).", "r²SCAN single point with band energies, 5 runs (7 atoms, 48 k-points): from 10 s (bands at 11 k-points) to 32 s (bands at 85 k-points) on 4 vCPUs (Intel Xeon), summing to 80 s.", "r²SCAN+SOC single point with band energies (7 atoms, 48 k-points, with a search for the band edges over many further k-points): 8 s on 16 vCPUs (AMD EPYC).", "Together these used 9.5 vCPU-minutes."]}}